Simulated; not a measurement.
{"formula": "NbReSi", "space_group": "Ima2", "property": "surface energy and work function", "of": {"face": "(1 1 0)", "terminations": ["Re, with Nb at 0.23 Å and ReSi at 0.99 Å beneath it as cut", "Nb, with ReSi at 0.76 Å beneath it as cut"]}, "method": {"name": "r²SCAN on a slab", "program": "dft", "known_error": "In our r²SCAN tests, work functions were 0.2 eV too low on average and up to 0.7 (37 faces of 16 crystals), and five elements' mean surface energies within 21% of measurement; compounds' are untested."}, "notes": ["The surface stress is rough: in our test on one face of a metal, it went from 0.8 to 1.9 N/m with the mesh and the thickness.", "The cut breaks 19.9 Nb–Re (2.86 to 3.15 Å), 15.5 Nb–Nb (3.39 to 3.48 Å), 13.3 Nb–Si (2.63 to 2.69 Å), 8.8 Re–Si (2.42 to 2.57 Å) and 4.4 Re–Re (2.93 to 2.96 Å) bonds per nm², for the two new faces together.", "The slab's two sides differ, so its energy and stress are their means, and any pair of numbers is in the order of the terminations.", "The slab is bare and stoichiometric. A learned potential (PET-OMat) chose its cut and starting positions, from which r²SCAN relaxed it, with its middle held. A reconstruction may have been missed, and no other thickness was tried.", "The values leave out spin–orbit coupling."], "values": {"mean_surface_energy_J_per_m2": 2.66, "work_function_eV": [4.22, 3.92], "mean_tensile_surface_stress_averaged_over_directions_N_per_m": 0.2, "outer_atoms_move_out_from_slab_middle_A": [{"Re": -0.41}, {"Nb": -0.43}]}, "structure": {"cell": {"a": 6.95, "b": 11.57, "c": 6.702}, "sites": [["Nb", "4b", 0.25, 0.0029, 0], ["Nb", "4b", 0.25, 0.2123, 0.3804], ["Nb", "4b", 0.25, 0.6962, 0.8841], ["Re", "4a", 0, 0, 0.338], ["Re", "8c", 0.0333, 0.6265, 0.2153], ["Si", "4b", 0.25, 0.0245, 0.5999], ["Si", "8c", 0.0034, 0.6678, 0.5866]], "relaxed_in": "r²SCAN", "starting_structure": "a calculated one from the Materials Project", "slab": {"atoms": 36, "thickness_A": 11.9, "surface_cell": {"a": 6.7, "b": 7.53, "gamma": 63.6}}}, "ground_state": {"method": "r²SCAN", "program": "dft", "energy_above_hull_meV_per_atom": 0, "magnetic_order": "none"}, "run_times": {"this_property": ["The learned potential PET-OMat, first guess at the structure, which DFT may not use (18 atoms): 11 s on 4 vCPUs (Intel Xeon).", "The learned potential PET-OMat, screening and relaxations of candidate slabs, 3 runs (at most 112 atoms): from 74 s (1 face) to 5.3 min (13 faces) on 16 vCPUs, summing to 7.9 min.", "r²SCAN relaxation in a fixed cell (54 atoms, 25 k-points, cell with vacuum, 6 steps): 7 s on one H100 GPU.", "r²SCAN relaxation in a fixed cell, 3 runs (cell with vacuum): from 67 s (36 atoms, 30 k-points, 6 steps) to 3.2 min (72 atoms, 15 k-points, 7 steps) on 16 vCPUs (AMD EPYC), summing to 5.7 min.", "r²SCAN single point (54 atoms, 64 k-points, cell with vacuum): 7 s on one H100 GPU.", "r²SCAN single point, 2 runs (18 atoms): 2.2 min (896 k-points) and 6.5 min (792 k-points) on 4 vCPUs (Intel Xeon).", "r²SCAN single point, 5 runs: from 42 s (36 atoms, 64 k-points, cell with vacuum) to 3.3 min (72 atoms, 40 k-points, cell with vacuum) on 16 vCPUs (AMD EPYC), summing to 9.8 min.", "Together these used 6.8 vCPU-hours and 14 s of an H100.", "These runs were for 4 cuts of its faces together."]}}